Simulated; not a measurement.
{"formula": "Ta4ZnSiC2", "space_group": "P-6m2", "property": "optical response and colour of a metal", "method": {"name": "r²SCAN", "program": "dft", "known_error": "In our tests on 21 metals, its reflectance near 633 nm missed the measured one by 4 percentage points in the median, but by 19 to 28 in copper, TiN and AuAl₂, and in an earlier test by 38 in VN."}, "notes": ["The spectrum is that of independent particles, without local fields or spin–orbit coupling. The free electrons' damping isn't calculated, but taken as 0.1 eV. The transitions between bands are smeared by 0.1 eV, and their lifetimes, which would smooth peaks and dips, are left out.", "A reflectance is a flat surface's at normal incidence, and the colour is that of its mirror reflection in daylight. They and ε are means over polarisations. The film is free-standing and has that mean ε, and the sunlight is AM1.5G. The sphere is far smaller than the wavelength, and a value for a range is a mean over photon energy. The dip is the lowest clear local minimum from 390 to 750 nm, and its place is only rough.", "The lowest plasmon is taken as the first energy at which ε₁ rises through zero with an ε₂ under 2, or under 5 if that zero is sharp. The strongest peak of energy loss can lie far higher. Over 8 eV ε₁ often grazes zero, so the plasmon can be many eV wide, and another zero could have counted. Its energy hasn't been tested against measurement."], "structure": {"cell": {"a": 3.175, "c": 12.829}, "sites": [["Ta", "2g", 0, 0, 0.3537], ["Ta", "2h", "1/3", "2/3", 0.1677], ["Zn", "1a", 0, 0, 0], ["Si", "1d", "1/3", "2/3", 0.5], ["C", "2i", "2/3", "1/3", 0.2579]], "relaxed_in": "r²SCAN", "starting_structure": "a calculated one from the Open Quantum Materials Database"}, "values": {"unscreened_plasma_energy_of_free_electrons_eV": 2.73, "polarisation_of_plasmon_and_onset": "none, as they are those of the mean ε", "lowest_plasmon_eV": 21.39, "interband_onset_eV": null, "reflectance_percent": {"450 nm": 48, "550 nm": 48, "633 nm": 51, "650 nm": 52}, "permittivity_at_633_nm": {"ε1": 1.9, "ε2": 19}, "dip_in_reflectance": {"wavelength_nm": 400, "reflectance_percent": 42}, "interband_ε2": {"0.5 eV": 69, "0.75 eV": 52, "1 eV": 45, "1.25 eV": 35, "1.5 eV": 29, "2 eV": 19, "3 eV": 13, "5 eV": 9.6}, "colour_CIELAB": {"L*": 76, "a*": 1, "b*": 1, "C*": 2}, "sunlight_absorbed_by_an_opaque_piece_percent": 44, "daylight_through_a_10_nm_film_percent": 25, "width_of_hyperbolic_range_eV": 0.0, "absorption_of_a_small_sphere_in_water_um2_per_um3": {"400 to 700 nm": 14, "700 to 1350 nm": 4.5}, "mean_interband_ε2_from_800_to_2500_nm": 45}, "ground_state": {"method": "r²SCAN", "program": "dft", "energy_above_hull_meV_per_atom": 120, "magnetic_order": "none"}, "notes_on_the_results": {"notes": ["The free electrons' plasma energy is 2.73 eV (2.7 across c and 2.8 along c). The mean ε₁ first rises through zero at 0.33 eV, but with an ε₂ of 91 that is too damped to count as a plasmon. The lowest zero that is sharp, or has little loss, is the plasmon at 21.39 eV.", "The mean ε₂ of the transitions between bands is already over 1 at 0.3 eV, the lowest energy that is looked at, so no onset is given. A clear window, in which it stays under 1 just above the plasmon, is looked for only where the plasmon lies under 5 eV.", "At 633 nm, by axis, ε is 2.1 + 23i across c and 1.3 + 12i along c. Depending on the polarisation, it reflects 54% across c and 43% along c, a contrast of 11 points.", "The absorption of a small sphere of it in water has no strong, clear peak between 0.5 and 5 eV, but rises to 49 μm² per μm³ by 5 eV. The sphere's plasmon needs ε₁ near −3.5 and a small ε₂.", "From 1.06 eV to 1.92 eV, ε₁ is negative for one polarisation and positive for another, and that is the widest of several such stretches. But to count as hyperbolic it has to be larger in size than ε₂ in both, and no such range is 0.05 eV wide. Within that stretch it comes nearest at 1.44 eV, where ε is 5.4 + 29i across c and −9.3 + 32i along c."]}, "run_times": {"this_property": ["r²SCAN single point with independent-particle optics (8 atoms, 784 k-points, 95 bands, k·p interpolation between the k-points): 69 s on 4 vCPUs (Intel Xeon)."]}}